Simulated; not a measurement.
{"formula": "Ca4AgGa", "space_group": "P4/mmm", "property": "plasma frequency and Fermi velocity", "method": {"name": "r²SCAN", "program": "The DFT code and BoltzTraP2 26.3.1", "known_error": "In our tests on 28 metals, its plasma frequencies missed the measured ones by 13% in the median and were mostly too high, most of all in the magnets Fe and FeSn, at 1.7 and 2.6 times the measured."}, "notes": ["BoltzTraP2 interpolated the bands from 728 irreducible k-points. The sums over the Fermi surface are at 300 K, without spin–orbit coupling. The plasma frequency is Drude's, unscreened. All electrons are taken to have one mean free path λ, which isn't calculated. Correlations that make electrons heavier are left out."], "structure": {"cell": {"a": 3.686, "c": 13.485}, "sites": [["Ca", "2g", 0, 0, 0.3679], ["Ca", "2h", 0.5, 0.5, 0.1347], ["Ag", "1a", 0, 0, 0], ["Ga", "1d", 0.5, 0.5, 0.5]], "relaxed_in": "r²SCAN", "starting_structure": "a calculated one from the Alexandria database"}, "values": {"plasma_frequency_eV": 4.19, "rms_fermi_velocity_1e5_m_per_s": 5.13, "resistivity_times_mean_free_path_1e-16_ohm_m2": 16.4, "lowest_plasma_frequency_eV": 4.19, "highest_plasma_frequency_eV": 4.21, "resistivity_times_mean_free_path_along_best_axis_1e-16_ohm_m2": 16.4, "resistivity_times_mean_free_path_along_worst_axis_1e-16_ohm_m2": 16.4}, "ground_state": {"method": "r²SCAN", "program": "dft", "energy_above_hull_meV_per_atom": 52, "magnetic_order": "none"}, "notes_on_the_results": {"notes": ["The plasma frequency is 4.19 eV in the ab plane and 4.21 along c, with a root mean square of 4.19. On their own k-mesh, these sums have 0.78 states per eV and atom at the Fermi level."]}, "run_times": {"this_property": ["r²SCAN single point with band energies, 2 runs (6 atoms, 256 k-points): 11 s (bands at 128 k-points) and 17 s (bands at 56 k-points) on 4 vCPUs (AMD EPYC).", "r²SCAN single point with band energies, 5 runs (6 atoms, 256 k-points): from 8 s (bands at 300 k-points) to 13 s (bands at 320 k-points) on 16 vCPUs (AMD EPYC), summing to 52 s.", "BoltzTraP2, band interpolation and Boltzmann transport, 4 runs (6 atoms, 4 bands): from 7 s (56 irreducible k-points) to 10 s (728 irreducible k-points) on 4 vCPUs (AMD EPYC), summing to 34 s.", "Together these used 18 vCPU-minutes."]}}